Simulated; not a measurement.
{"formula": "La3Y2", "space_group": "P-3m1", "property": "magnetic moments under pressure", "method": {"name": "r²SCAN, from cells of slightly less and more volume with the shape and atoms relaxed, at 0 K", "program": "dft", "known_error": "In our tests of r²SCAN on three strongly magnetic metals, the net moment's fall with pressure was within 12% of the measured one in two of them, but three times too small in YFe₂, and in 29 crystals whose d ln m/d ln V was 1 or more, another meta-GGA found no magnetic order in half, and typically differed by a factor of two in the rest."}, "notes": ["The remaining notes are on the crystal's structure and ground state.", "r²SCAN can give a metal moments that are too large, or that the real one lacks, and can choose the wrong order."], "caution": "Some of these results are doubtful; see the notes after them.", "structure": {"cell": {"a": 3.712, "c": 15.036}, "sites": [["La", "1a", 0, 0, 0], ["La", "2d", "1/3", "2/3", 0.3966], ["Y", "2d", "1/3", "2/3", 0.8015]], "relaxed_in": "r²SCAN", "starting_structure": "a calculated one from the Alexandria database"}, "values": {"log_moment_slope_with_log_volume": null, "hydrostatic_bulk_modulus_GPa": null}, "ground_state": {"method": "r²SCAN", "program": "dft", "energy_above_hull_meV_per_atom": 21, "magnetic_order": "antiferromagnetic"}, "notes_on_the_results": {"notes": ["Under pressure no slope is given, since this state's structure is not its own minimum.", "Its elastic constants didn't settle whether the structure is mechanically stable, and these results are for it with its symmetry kept.", "The remaining notes are on the crystal's structure and ground state.", "Relaxing the crystal in its magnetic order failed or led to another order, so its structure is not its own minimum."]}}